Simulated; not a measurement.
{"formula": "C8H12CdN6S4", "space_group": "P2_1/c", "property": "refractive index and optical absorption", "method": {"name": "r²SCAN+rVV10 by independent particles, moved to HSE06's gap, without excitons, local fields, phonons or spin–orbit coupling", "program": "dft", "known_error": "In our tests on 54 crystals with direct gaps over 1.2 eV, it missed the refractive index measured below the gap by 3% on average, while Abbe numbers were about a quarter too high, and absorption near the edge was often only half the measured."}, "notes": ["Local fields would lower the index and the absorption most for light polarised perpendicular to its chains.", "The remaining notes are on the crystal's structure and ground state.", "The gap in r²SCAN+rVV10 is typically 20 to 30% too narrow, by our tests."], "values": {"refractive_index_at_long_wavelengths": 1.83, "electronic_permittivity": 3.36, "refractive_index_at_589_nm": 1.88, "refractive_index_at_589_nm_by_polarisation": {"along b": 1.75, "at 44° from a": 1.86, "at 34° from c": 2.01}, "birefringence_at_long_wavelengths": 0.235, "birefringence_at_589_nm": 0.262, "abbe_number": 27, "onset_of_direct_absorption_at_1_per_μm_eV": 4.93, "onset_above_band_gap_eV": 0.07, "onset_of_direct_absorption_at_10_per_μm_eV": 5.5, "direct_absorption_at_589_nm_per_μm": 0, "efficiency_of_an_ideal_solar_cell_0.5_μm_thick_by_direct_absorption_percent": 0.0}, "structure": {"cell": {"a": 6.069, "b": 10.457, "c": 11.751, "beta": 99.11}, "sites": [["Cd", "2a", 0, 0, 0], ["C", "4e", 0.0638, 0.1445, 0.2654], ["C", "4e", 0.4045, 0.0157, 0.6042], ["C", "4e", 0.4547, 0.0988, 0.8866], ["C", "4e", 0.4761, 0.6241, 0.9454], ["N", "4e", 0.0534, 0.1013, 0.3567], ["N", "4e", 0.2773, 0.068, 0.9036], ["N", "4e", 0.3038, 0.5708, 0.0092], ["H", "4e", 0.1883, 0.5183, 0.9519], ["H", "4e", 0.2214, 0.6434, 0.0438], ["H", "4e", 0.2714, 0.0524, 0.6471], ["H", "4e", 0.3936, 0.6856, 0.8769], ["H", "4e", 0.409, 0.1809, 0.4941], ["H", "4e", 0.4823, 0.0414, 0.3346], ["S", "4e", 0.0827, 0.207, 0.14], ["S", "4e", 0.3038, 0.647, 0.643]], "relaxed_in": "r²SCAN+rVV10", "starting_structure": "a measured one from the Crystallography Open Database"}, "ground_state": {"method": "r²SCAN+rVV10", "program": "dft", "energy_above_hull_meV_per_atom": 185, "magnetic_order": "none"}, "notes_on_the_results": {"notes": ["Every transition is moved up by 0.77 eV, which makes the least direct gap 4.87 eV, as in HSE06. That is also its band gap, to within 0.02 eV.", "The transition across r²SCAN+rVV10's least direct gap, at Γ, is forbidden or nearly so: its Kane energy 2|p|²/m is under 0.01 eV. The first transition at that point whose mean Kane energy is 1 eV or more lies 0.70 eV higher.", "Some polarisation reaches 1 per μm at 4.89 eV, and at 5.20 eV all of them do, a spread of 0.31 eV. The first polarisation lies along a and the last along b, 90° apart.", "Up to 12 eV, the mean ε₂, smoothed by 0.1 eV, has a peak of 8.0 at 6.5 eV.", "The onsets share the error of HSE06's gap. In our tests on crystals other than halides to which it gave 4 to 6 eV, HSE06 missed 14 measured band gaps by 0.4 eV on average, nearly always too narrow, and 28 edges of absorption by as much, either way."]}, "run_times": {"this_property": ["HSE06 single point with band energies (62 atoms, 12 k-points, bands at 7 k-points): 31 s on 32 vCPUs (AMD EPYC).", "r²SCAN+rVV10 single point with independent-particle optics (62 atoms, 24 k-points, 12-point k-mesh for the optics, 284 bands, k·p interpolation between the k-points): 62 s on 16 vCPUs (AMD EPYC).", "r²SCAN+rVV10 single point with independent-particle optics (62 atoms, 24 k-points, 1 k-point for the optics, 100 empty bands): 30 s on 16 vCPUs (AMD EPYC).", "Together these used 41 vCPU-minutes."]}}